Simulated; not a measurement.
{"formula": "Ta3Rh", "space_group": "P4/mmm", "property": "Bader charges", "method": {"name": "r²SCAN, with Bader's analysis of the density", "program": "our DFT code", "known_error": "In our tests on over 100 crystals, our DFT code's and VASP's mean charges of an element differed by 0.01 e in the median, and by about 0.3 e at most, in perchlorates, where our DFT code's match a calculation with all the electrons."}, "notes": ["Sites are numbered by element in the order of the structure's list, and are given only where an element's atoms differ by 0.05 e or more.", "A Bader charge is not an oxidation state: in a salt it's usually smaller, and in an alloy it also counts how the atoms share the space.", "Our own script averages the atoms' charges, and gives any maximum of the density on a bond between two like atoms of a non-metal or metalloid to those atoms.", "Electrons between the atoms, as in an electride, count as an atom's unless the density has a maximum there.", "The values leave out spin–orbit coupling."], "caution": "The crystal's structure or ground state is in some doubt; see the notes after the results.", "structure": {"cell": {"a": 3.245, "c": 6.416}, "sites": [["Ta", "1a", 0, 0, 0], ["Ta", "2h", 0.5, 0.5, 0.2545], ["Rh", "1b", 0, 0, 0.5]], "relaxed_in": "r²SCAN", "starting_structure": "a calculated one from the Alexandria database"}, "values": {"mean_charges_e": {"Ta": 0.43, "Rh": -1.3}, "charges_of_unlike_sites_e": {"Ta1": 0.08, "Ta2": 0.61}, "mean_basin_volumes_Å3": {"Ta": 16.2, "Rh": 19.1}}, "ground_state": {"method": "r²SCAN", "program": "our DFT code", "energy_above_hull_meV_per_atom": 75, "magnetic_order": "none"}, "notes_on_the_results": {"notes": ["The remaining notes are on the crystal's structure and ground state.", "The crystal lies 75 meV per atom above another structure of this formula, one built by analogy with a form of Nb₃Rh, in space group Pm-3n."]}, "run_times": {"this_property": ["Our DFT code, r²SCAN single point with Bader charges (4 atoms, 3,150 k-points): 42 s on 4 vCPUs (Intel Xeon)."]}}